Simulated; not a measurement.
{"formula": "Co3S4", "space_group": "Fd-3m", "property": "relaxed structure and ground state", "method": {"name": "AM05", "program": "VASP 6.6.1", "in_general": "The crystal is relaxed with density functional theory in VASP, a plane-wave PAW code, using AM05, a GGA functional, with spin. DFT starts from a learned potential's guess (PET-MAD or PET-OMat) where that lies near the starting structure, and from the starting structure too where the guess goes far. A few collinear magnetic orders are tried wherever a moment survives, and the relaxation keeps the starting symmetry unless such an order lowers it. All this is at 0 K, for perfectly ordered crystals, without zero-point energy, spin–orbit coupling, a Hubbard U or long-range dispersion forces. VASP gives the energies, forces and stresses, and our own optimiser moves the atoms and the cell, with the stress corrected for the finite cutoff."}, "values": {"volume_Å3_per_atom": 13.63, "density_g_per_cm3": 5.31, "band_gap_eV": 0.0, "magnetic_order": "none"}, "structure": {"origin_choice": 2, "cell": {"a": 9.14}, "sites": [["Co", "8a", 0.125, 0.125, 0.125], ["Co", "16d", 0.5, 0.5, 0.5], ["S", "32e", 0.257, 0.257, 0.257]], "relaxed_in": "AM05", "starting_structure": "a measured one from the Crystallography Open Database", "before_relaxation": {"space_group": "Fd-3m", "origin_choice": 2, "cell": {"a": 9.401}, "sites": [["Co", "8a", 0.125, 0.125, 0.125], ["Co", "16d", 0.5, 0.5, 0.5], ["S", "32e", 0.26, 0.26, 0.26]]}}, "measured": ["Measured at an unlisted temperature: a = 9.401 Å (Lundqvist and Westgren, Zeitschrift für anorganische und allgemeine Chemie, 1938; COD 1011005). Cells that old were often given in kX units, and so may be 0.2% too short. The relaxed volume is 8.1% smaller. In the measured cell, the relaxed fractional coordinates put every atom within 0.05 Å of its measured place."], "notes_on_the_results": {"notes": ["Relaxed Co₃S₄: space group Fd-3m, 14 atoms in the primitive cell, 13.63 Å³ per atom, 5.31 g/cm³", "Neighbours: Co1 has 4 S at 2.09 Å [CoS₄ tetrahedron]. Co2 has 6 S at 2.22 Å [CoS₆ octahedron, angles 87 to 93°]. S has 4 Co (1 at 2.09 and 3 at 2.22 Å). The shortest Co–Co distance is 3.23 Å.", "Elemental S couldn't be calculated in AM05, so there is no formation energy.", "Magnetism: no moments. No lower state came from starting with parallel or opposed spins. The first, coarse run had moments, which died in the relaxation.", "Band gap (AM05): none, so it is a metal. The density of states at the Fermi level, averaged over about 0.1 eV, is 0.74 per eV per atom."]}, "run_times": {"this_calculation": ["VASP, AM05 single point, 11 runs (14 atoms): from 32 s (5×5×5 k-mesh, light settings) to 2.7 min (5×5×5 k-mesh, spin-polarised, light settings) on 16 vCPUs (AMD EPYC), summing to 17 min.", "VASP, AM05 single point, 2 runs (28 atoms, 64 k-points, spin-polarised, light settings): 2.5 to 3.5 min each on 32 vCPUs.", "The learned potential PET-OMat, finite-difference Hessian to precondition DFT's relaxation, 4 runs (14 atoms): 7 to 11 s each on 4 vCPUs (AMD EPYC), summing to 35 s.", "VASP, AM05 relaxation, 4 runs (14 atoms, 5×5×5 k-mesh, spin-polarised): from 3.9 min (3 steps) to 9.6 min (6 steps) on 16 vCPUs (AMD EPYC), summing to 25 min.", "VASP, AM05 single point with band energies (14 atoms, 6×6×6 k-mesh, bands at 29 k-points): 2.3 min on 16 vCPUs (AMD EPYC).", "Together these used 15 vCPU-hours."]}}